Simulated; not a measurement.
{"formula": "La2NpO6", "space_group": "C2/m", "property": "relaxed structure and formation energy", "method": {"name": "r²SCAN+U (U = 1 eV on Np)", "program": "dft", "known_error": "On 18 oxides and halides of Np and Pu in our tests, each left out of the fit of its elements' energies, it missed measured formation enthalpies by 0.04 eV per atom on average, but, partly against estimated enthalpies, it put some halides 0.05 to 0.27 too low."}, "notes": ["A learned potential took the relaxation's first steps, and DFT finished it. No distortion of lower symmetry was looked for, except any that an order of spins or orbitals brings, so the crystal may be unstable against one.", "The values with spin–orbit coupling rest on a further run, with no atom moved and the spins started along c. All the others leave it out.", "The hull is built from a list of measured and predicted phases of these elements, in the same method. Most of those were relaxed by a learned potential and then loosely by DFT, which in a few left the potential's cell as it was.", "The energies of the metals with a U, and of O₂, F₂ and Cl₂, each have a shift that is fitted to measured formation enthalpies.", "A label such as O1 counts that element's sites, in the structure's order.", "The formation energy is relative to double hcp La, Np's fitted energy and O₂'s fitted energy.", "The moments on neptunium are the spins alone, without the orbital moment, which opposes the spin and is usually as large or larger. The real moments on neptunium, and their order, may be quite different, or they may vanish.", "Neptunium has no stable isotope, so this crystal is radioactive.", "The formation energy isn't corrected for spin–orbit coupling.", "In our tests on NpO₂ and PuO₂, the gap in r²SCAN+U was 0.9 to 1.4 eV too narrow (against the measured gaps in McCleskey et al., J. Appl. Phys. 113, 013515, 2013).", "With spin–orbit coupling a gap in r²SCAN+U is usually too narrow, so it needn't be nearer the real one than the gap without.", "r²SCAN+U can choose the wrong magnetic order, or give one to a crystal that really has none."], "caution": "Some of these results are doubtful; see the notes after them.", "values": {"formation_energy_eV_per_atom": -3.499, "energy_above_hull_meV_per_atom": 28, "band_gap_eV": 0.93, "gap_is_direct": false, "least_direct_gap_eV": 1.15, "density_g_per_cm3": 7.82, "volume_Å3_per_atom": 14.42, "magnetic_order": "ferromagnetic", "kind_of_order_is_decided_in_this_method": false, "net_moment_μB_per_formula_unit": 1.0, "band_gap_with_spin_orbit_eV": 0.77, "dimensions_of_bonding": 3, "is_polar": false, "nearest_neighbours_Å": {"Np–O": 1.93, "La–O": 2.36}, "neighbours": {"La": "8 O at 2.36 to 2.68 Å [LaO₈ cube]", "Np": "8 O (2 at 1.93, 2 at 2.23 and 4 at 2.41 Å, the nearest two 180° apart)", "O1": "1 Np at 1.93 Å and 3 La (1 at 2.57 and 2 at 2.64 Å)", "O2": "3 Np (1 at 2.23 and 2 at 2.41 Å) and 1 La at 2.68 Å", "O3": "4 La (1 at 2.36, 2 at 2.41 and 1 at 2.46 Å)"}, "shortest_distances_of_other_pairs_Å": {"La–La": 3.83, "La–Np": 3.85, "Np–Np": 3.92}, "lowest_mixture_of_other_formulas": [{"formula": "La2Np2O9", "space_group": "P-1", "share_of_atoms": 0.578, "formation_energy_eV_per_atom": -3.322, "structure_is_by_analogy": true}, {"formula": "La6NpO12", "space_group": "R-3", "share_of_atoms": 0.422, "formation_energy_eV_per_atom": -3.723, "structure_is_by_analogy": true}], "energy_above_that_mixture_meV_per_atom": -8}, "structure": {"cell": {"a": 6.677, "b": 4.106, "c": 9.467, "beta": 90.63}, "sites": [["La", "4i", 0.3302, 0, 0.3354], ["Np", "2a", 0, 0, 0], ["O", "4i", 0.0088, 0, 0.7966], ["O", "4i", 0.3257, 0, 0.0526], ["O", "4i", 0.3298, 0, 0.5952]], "relaxed_in": "r²SCAN+U (U = 1 eV on Np)", "before_relaxation": {"source": "a calculated one, made by putting other elements into a structure from the Materials Project or the Crystallography Open Database and relaxing it with the learned potential PET-OMat", "space_group": "P-3m1", "cell": {"a": 3.976, "c": 9.541}, "sites": [["La", "2d", "1/3", "2/3", 0.336], ["Np", "1a", 0, 0, 0], ["O", "2c", 0, 0, 0.2048], ["O", "2d", "1/3", "2/3", 0.0526], ["O", "2d", "1/3", "2/3", 0.5946]]}}, "notes_on_the_results": {"notes": ["The crystal's relaxation began in space group P-3m1 with 9 atoms in the primitive cell, and didn't keep that symmetry.", "Through its 8 O, La shares edges with 9 La and 3 Np. Through its 8 O, Np shares edges with 6 La and 6 Np.", "The crystal lies 28 meV per atom above another structure of this formula, one built by analogy with a form of La₂MoO₆, in space group Cc. That structure has a formation energy of −3.526 eV per atom and 15.5 Å³ per atom, and is listed with 36 atoms in its primitive cell. On its own mesh of k-points, that structure's gap is 2.1 eV in r²SCAN+U (a full calculation may find another magnetic order, and a gap that differs by about 1 eV).", "The magnetic order is undecided, since the lowest states are too close to rank with confidence.", "Occupations of the f shells' natural orbitals, out of 1 for each spin, with U = 1 eV on Np: Np, majority 0.99, 0.49, 0.36, 0.22, 0.18, 0.11, 0.10 and minority 0.39, 0.23, 0.17 × 2, 0.10, 0.08, 0.04. These 5f orbitals are found without spin–orbit coupling, which would mix them, so the real states are combinations of them.", "The electrons with a U may settle in several states, and this is the lowest that a search found in this cell. The orbitals with a U have less symmetry than the starting structure, and the atoms were free to follow. An order of f orbitals can distort a crystal far more here than it really does.", "The band gap is indirect, from a point near k = (0.24, 0, −0.26) to the zone-boundary point k = (1, 0, −0.5). Both edges of the gap belong to the majority spin. The least direct gap within one spin lies at a point near k = (0.54, 0, 0.07). Here k is in the reciprocal axes of the conventional cell."]}, "run_times": {"relaxation_and_ground_state": ["r²SCAN+U single point, 16 runs (9 atoms): from 14 s (42 k-points, spin-polarised, light settings) to 71 s (72 k-points, spin-polarised) on 4 vCPUs (Intel Xeon), summing to 10 min.", "r²SCAN+U single point, 11 runs (spin-polarised): from 13 s (18 atoms, 72 k-points, light settings) to 46 s (36 atoms, 72 k-points) on 16 vCPUs, summing to 5.4 min.", "r²SCAN+U search for the lowest filling of the orbitals, 3 runs (9 atoms, spin-polarised, light settings): from 12 s (30 k-points) to 2.1 min (36 k-points) on 4 vCPUs (Intel Xeon), summing to 2.8 min.", "r²SCAN+U relaxation, 3 runs (9 atoms, spin-polarised): from 30 s (128 k-points, 8 steps) to 2.1 min (144 k-points, 10 steps) on 16 vCPUs, summing to 3.2 min.", "r²SCAN+U single point with band energies, 3 runs (9 atoms, 288 k-points, spin-polarised): from 21 s (bands at 10 k-points) to 39 s (bands at 25 k-points) on 16 vCPUs, summing to 82 s.", "r²SCAN+U single point with band energies (9 atoms, 96 k-points, bands at 17 k-points, spin-polarised): 49 s on 4 vCPUs (Intel Xeon).", "r²SCAN+U+SOC single point with band energies, 2 runs (9 atoms, 96 k-points): 39 s (bands at 17 k-points) and 66 s (with a search for the band edges over many further k-points) on 16 vCPUs.", "Together these used 4.0 vCPU-hours."]}}